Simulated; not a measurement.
{"material": "amorphous Y₀.₈B₀.₂O₁.₅ on GaN", "family": "amorphous insulators on GaN and silicon carbide", "design": {"channel": "GaN", "host": "Y", "guest": "B", "share": 0.2, "nitrogen": 0}, "what": "one cell of amorphous Y₀.₈B₀.₂O₁.₅", "formula": "Y32B8O60", "method": "Quenched from the melt with the learned potential PET-MAD, which also gave the vibrations, and relaxed with its cell in r²SCAN (our DFT code). The gap with vibrations is from one snapshot, so its difference from the gap at rest is noisy. A gap is at Γ. It passes over one filled level for every 20 anions, and up to as many empty ones that are spread over fewer than ten atoms. The optical permittivity is from r²SCAN in VASP.", "check_against_measurements": {"summary": "Barriers for holes were compared with 18 photoemission values from three groups, mostly of simple oxides on GaN. A change of insulator within one group's values was 0.63 eV off, against 1.03 eV for predicting no change, but among the metal oxides alone it was hardly better than predicting no change. Barriers for electrons failed the same check (1.6 eV off, no better than no change), and oxynitrides, the interface's own dipole and the other properties are unchecked.", "properties": {"barrier for holes": {"bar": "missed, with an error in a change of 0.63 eV, where 0.5 was allowed and predicting no change gives 1.03", "least_change_taken_as_resolved": "0.65 eV"}}, "failed": {"barrier for electrons": "an error in a change of 1.63 eV, against a bar of 0.50 and 1.60 for predicting no change"}}, "known_limit": "Against 12 measured cases on GaN and SiC, ten of this method's conduction edges were within about 0.8 eV, as often high as low. MgO's was about 3 eV too low, and that of an oxide of Al and Ti 1.5 eV too high. So a change in the barrier for electrons between insulators was no better than predicting none.", "caveats": ["By our own rule, a cell is partly crystallised if its cations' strongest Bragg peak is over half a perfect crystal's. Glassy ones have 0.15 to 0.4 of it, and some lie between.", "The hybrid's gaps of these glasses can miss those of real films by about 2 eV either way. Silica's is 9.9 eV against a measured 8.9 (Afanas'ev and Stesmans, 2000), and MgO's barriers on GaN are 2.3 eV for holes and 0.1 for electrons, against a measured 1.2 and 2.8 (Supardan and colleagues, 2019)."], "quench_ps": 13.8, "partly_crystallised": false, "density_g_cm3": 4.657, "optical_permittivity_zz": 3.557, "gap_ev": {"r2scan": 4.578, "hse06": 5.575, "dielectric_dependent_pbe0": 6.593, "dielectric_dependent_pbe0_with_vibrations": 6.396}, "cations": {"B": {"anions_around": 3.25, "median_bond_angstrom": 1.386}, "Y": {"anions_around": 6.469, "median_bond_angstrom": 2.31}}, "largest_force_left_ev_angstrom": 0.054, "structure_from_learned_potential": {"lattice_angstrom": [[11.159, 0.0, 0.0], [0.0, 11.159, 0.0], [0.0, 0.0, 11.159]], "sites_fractional": [["O", 0.099, 0.4175, 0.7669], ["Y", 0.1437, 0.9558, 0.7038], ["Y", 0.5865, 0.5365, 0.0234], ["Y", 0.982, 0.2519, 0.7173], ["O", 0.4501, 0.1184, 0.5569], ["O", 0.5325, 0.9365, 0.7437], ["O", 0.3008, 0.1073, 0.0292], ["Y", 0.1175, 0.1753, 0.4436], ["B", 0.1169, 0.6447, 0.1827], ["Y", 0.7047, 0.0301, 0.1517], ["O", 0.3333, 0.8659, 0.0723], ["O", 0.9294, 0.5852, 0.8926], ["Y", 0.1747, 0.4721, 0.9359], ["Y", 0.4882, 0.792, 0.1693], ["O", 0.6473, 0.8677, 0.2507], ["O", 0.8133, 0.1698, 0.8109], ["O", 0.1835, 0.5532, 0.4584], ["O", 0.696, 0.0596, 0.5339], ["Y", 0.7463, 0.7281, 0.3413], ["O", 0.3988, 0.8824, 0.3331], ["Y", 0.8332, 0.9309, 0.5827], ["B", 0.6623, 0.6908, 0.5748], ["O", 0.0537, 0.3267, 0.5487], ["O", 0.1308, 0.0747, 0.2727], ["O", 0.0202, 0.8194, 0.6048], ["Y", 0.1655, 0.8105, 0.9778], ["O", 0.0758, 0.5463, 0.246], ["Y", 0.4586, 0.3638, 0.7603], ["O", 0.6613, 0.6662, 0.6942], ["Y", 0.6929, 0.4288, 0.3026], ["O", 0.5855, 0.6056, 0.2232], ["O", 0.922, 0.5638, 0.5958], ["Y", 0.9032, 0.5589, 0.1119], ["O", 0.507, 0.6765, 0.9108], ["O", 0.0295, 0.843, 0.8352], ["O", 0.988, 0.278, 0.3127], ["O", 0.2754, 0.309, 0.4257], ["Y", 0.9755, 0.4741, 0.4283], ["O", 0.5638, 0.9199, 0.0195], ["O", 0.1509, 0.7508, 0.2287], ["O", 0.6686, 0.8074, 0.5271], ["Y", 0.222, 0.4227, 0.6018], ["Y", 0.9254, 0.0038, 0.907], ["O", 0.8539, 0.0305, 0.2833], ["Y", 0.0061, 0.9098, 0.2471], ["O", 0.796, 0.8929, 0.0205], ["B", 0.4745, 0.535, 0.2538], ["O", 0.1094, 0.629, 0.06], ["O", 0.7388, 0.6876, 0.0238], ["B", 0.0232, 0.8258, 0.4819], ["O", 0.879, 0.1436, 0.0582], ["O", 0.6209, 0.1824, 0.0377], ["Y", 0.0485, 0.2004, 0.1453], ["O", 0.7855, 0.933, 0.7656], ["O", 0.2804, 0.8819, 0.8198], ["O", 0.1214, 0.8679, 0.4264], ["O", 0.6698, 0.6015, 0.4899], ["O", 0.501, 0.1741, 0.8594], ["O", 0.0598, 0.9556, 0.0644], ["Y", 0.6544, 0.8184, 0.8641], ["O", 0.85, 0.4061, 0.8022], ["O", 0.5943, 0.3551, 0.9209], ["O", 0.3679, 0.7846, 0.5761], ["O", 0.4065, 0.1711, 0.2442], ["O", 0.4935, 0.4428, 0.3472], ["Y", 0.3016, 0.0125, 0.2041], ["Y", 0.4978, 0.92, 0.5346], ["Y", 0.2754, 0.7356, 0.4087], ["Y", 0.371, 0.2785, 0.0735], ["O", 0.1989, 0.6455, 0.829], ["B", 0.3382, 0.1501, 0.6021], ["Y", 0.4787, 0.2483, 0.3977], ["O", 0.3245, 0.253, 0.6661], ["B", 0.9245, 0.4644, 0.8805], ["O", 0.3768, 0.6181, 0.2813], ["Y", 0.6488, 0.1193, 0.7126], ["O", 0.6594, 0.2304, 0.3098], ["O", 0.9156, 0.8116, 0.4218], ["B", 0.571, 0.2331, 0.9405], ["Y", 0.0204, 0.6621, 0.7368], ["O", 0.0646, 0.1003, 0.8009], ["Y", 0.4114, 0.9886, 0.918], ["O", 0.9577, 0.0925, 0.5496], ["O", 0.8408, 0.5574, 0.3], ["O", 0.1947, 0.3438, 0.1259], ["O", 0.9701, 0.3975, 0.9806], ["O", 0.243, 0.077, 0.5756], ["O", 0.3461, 0.3948, 0.9175], ["Y", 0.7458, 0.4708, 0.6293], ["O", 0.4406, 0.466, 0.1439], ["O", 0.8004, 0.3736, 0.4668], ["O", 0.6219, 0.3152, 0.66], ["Y", 0.2554, 0.4492, 0.2925], ["Y", 0.3761, 0.6954, 0.7562], ["B", 0.8027, 0.7823, 0.0713], ["O", 0.3807, 0.5168, 0.6758], ["Y", 0.7924, 0.2885, 0.9715], ["O", 0.7475, 0.4368, 0.1031], ["O", 0.8784, 0.7594, 0.1666], ["Y", 0.8189, 0.1769, 0.4116]]}, "structure_after_r2scan": {"lattice_angstrom": [[11.406, -0.14, 0.01], [-0.14, 10.919, 0.017], [0.01, 0.017, 11.143]], "sites_fractional": [["O", 0.0523, 0.402, 0.8022], ["Y", 0.1665, 0.9668, 0.7125], ["Y", 0.584, 0.5372, 0.0366], ["Y", 0.9633, 0.2331, 0.7011], ["O", 0.4537, 0.1063, 0.5471], ["O", 0.5673, 0.9372, 0.7731], ["O", 0.3136, 0.1027, 0.0169], ["Y", 0.111, 0.1763, 0.4374], ["B", 0.1085, 0.6498, 0.1864], ["Y", 0.7059, 0.0206, 0.1424], ["O", 0.3413, 0.8617, 0.0758], ["O", 0.9319, 0.5624, 0.8908], ["Y", 0.1647, 0.4808, 0.9391], ["Y", 0.4836, 0.7943, 0.188], ["O", 0.6311, 0.8783, 0.2945], ["O", 0.8095, 0.0966, 0.7569], ["O", 0.183, 0.5612, 0.4534], ["O", 0.6911, 0.0487, 0.5264], ["Y", 0.7587, 0.7382, 0.3544], ["O", 0.3875, 0.898, 0.3279], ["Y", 0.8337, 0.9402, 0.6113], ["B", 0.6635, 0.6792, 0.5773], ["O", 0.0621, 0.3316, 0.556], ["O", 0.122, 0.0927, 0.2583], ["O", 0.0346, 0.844, 0.6077], ["Y", 0.1821, 0.8094, 0.9761], ["O", 0.0679, 0.5457, 0.2456], ["Y", 0.4605, 0.3849, 0.7624], ["O", 0.6535, 0.6438, 0.694], ["Y", 0.6896, 0.439, 0.3251], ["O", 0.5826, 0.61, 0.2277], ["O", 0.9235, 0.5717, 0.6008], ["Y", 0.899, 0.5523, 0.1106], ["O", 0.5124, 0.6582, 0.8989], ["O", 0.0601, 0.857, 0.8389], ["O", 0.9795, 0.2881, 0.317], ["O", 0.2666, 0.3176, 0.4137], ["Y", 0.9759, 0.4772, 0.433], ["O", 0.575, 0.8981, 0.0436], ["O", 0.1481, 0.7543, 0.2373], ["O", 0.678, 0.8003, 0.5399], ["Y", 0.2307, 0.4257, 0.5859], ["Y", 0.9386, 0.9908, 0.9081], ["O", 0.8526, 0.0349, 0.2694], ["Y", 0.0052, 0.9179, 0.2448], ["O", 0.7982, 0.8881, 0.0152], ["B", 0.4714, 0.5408, 0.2612], ["O", 0.1011, 0.6379, 0.0628], ["O", 0.7451, 0.6767, 0.0267], ["B", 0.0266, 0.8548, 0.4859], ["O", 0.8716, 0.1381, 0.0427], ["O", 0.6217, 0.1585, 0.0149], ["Y", 0.0292, 0.2248, 0.1419], ["O", 0.8377, 0.8254, 0.7711], ["O", 0.304, 0.8872, 0.821], ["O", 0.1206, 0.8953, 0.4212], ["O", 0.6758, 0.5927, 0.4877], ["O", 0.4907, 0.1789, 0.8495], ["O", 0.0681, 0.9492, 0.0634], ["Y", 0.6655, 0.7945, 0.86], ["O", 0.8456, 0.373, 0.8098], ["O", 0.5762, 0.3541, 0.9404], ["O", 0.3864, 0.7967, 0.5651], ["O", 0.3948, 0.1792, 0.2334], ["O", 0.4909, 0.4482, 0.3519], ["Y", 0.2863, 0.0183, 0.1914], ["Y", 0.5229, 0.9191, 0.4777], ["Y", 0.2693, 0.7497, 0.4145], ["Y", 0.3603, 0.2861, 0.0606], ["O", 0.1981, 0.6485, 0.8274], ["B", 0.3485, 0.1536, 0.5907], ["Y", 0.4656, 0.2519, 0.3879], ["O", 0.3536, 0.2677, 0.6404], ["B", 0.9476, 0.4361, 0.8657], ["O", 0.3793, 0.6288, 0.2922], ["Y", 0.625, 0.1224, 0.6956], ["O", 0.6487, 0.2371, 0.3193], ["O", 0.9179, 0.8338, 0.4328], ["B", 0.5618, 0.2269, 0.9354], ["Y", 0.9892, 0.6906, 0.7481], ["O", 0.0627, 0.1042, 0.795], ["Y", 0.4387, 0.9809, 0.9292], ["O", 0.9509, 0.0999, 0.537], ["O", 0.8419, 0.5619, 0.3067], ["O", 0.1912, 0.3517, 0.1196], ["O", 0.9623, 0.3817, 0.0061], ["O", 0.2442, 0.0934, 0.5721], ["O", 0.3268, 0.3968, 0.9027], ["Y", 0.7561, 0.468, 0.642], ["O", 0.4281, 0.4739, 0.1496], ["O", 0.8055, 0.3674, 0.4803], ["O", 0.6225, 0.3232, 0.6759], ["Y", 0.2504, 0.4608, 0.2829], ["Y", 0.3789, 0.7043, 0.7489], ["B", 0.8037, 0.7781, 0.0719], ["O", 0.3757, 0.5267, 0.6667], ["Y", 0.7812, 0.2933, 0.9821], ["O", 0.739, 0.4308, 0.1166], ["O", 0.8706, 0.7652, 0.1733], ["Y", 0.8102, 0.1719, 0.4065]]}, "run_times": ["r²SCAN and HSE06 on the channel's crystal in our DFT code (4 atoms): 11 s on 16 vCPUs (Intel Xeon).", "melt, quench and vibrations of the glass with PET-MAD, 6 runs (100 atoms): 907 to 968 s each on 4 vCPUs (Intel Xeon).", "r²SCAN relaxation of the glass in our DFT code, 6 runs (100 atoms): 92 to 464 s each on 16 vCPUs (AMD EPYC, Intel Xeon).", "levels of the glass in our DFT code, once with HSE06 and twice with dielectric-dependent PBE0, 6 runs (100 atoms): 196 to 310 s each on 16 vCPUs (AMD EPYC, Intel Xeon).", "melt and quench of the insulator on the channel with PET-MAD, 10 runs (287 atoms): 517 to 1,696 s each on 16 vCPUs (AMD EPYC, Intel Xeon).", "r²SCAN relaxation of the stack in our DFT code, 10 runs (377 atoms): 477 to 1,384 s each on 16 vCPUs (Intel Xeon)."]}